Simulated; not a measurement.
{"property": "capture of carriers at a defect's level", "host": "monoclinic ZrO₂", "formula": "ZrO2", "space_group": "P2_1/c", "defect": "C on a site of O", "symbol": "C_O", "level": "(+6/+5)", "lies_on": "site 2 of O's 2 kinds (3 Zr at a mean 2.09 Å in the crystal)", "series": ["Capture at the levels of C_O in monoclinic ZrO₂", "Capture at the (+6/+5) level of C_O in monoclinic ZrO₂, alone and with a neighbouring defect", "Capture at the (+6/+5) level of defects on a site of O in monoclinic ZrO₂", "Capture at the (+6/+5) level of C on an anion's site, in several hosts"], "method": "Every value is calculated by DFT, and not measured, in our plane-wave PAW DFT code. Each is under its method's name: the screened hybrid HSE06; DD-r²SCAN, which is r²SCAN with a share of 1/ε∞ = 0.206 of unscreened exact exchange; the middle-range hybrid HISS; or plain r²SCAN, whose gap is too narrow. The cell has 144 sites, on r²SCAN's lattice, with one mean-value k-point and smooth cutoffs centred on 510 eV (HSE06 and HISS) and 540 eV (DD-r²SCAN and r²SCAN). Each charge's start came from a search of many sites, shapes and spins in r²SCAN and HSE06, on an earlier build. HSE06 relaxed those starts. To find two states that a downhill path joins, one charge's structure is then given the other charge and relaxed. Each method relaxed both states at those spins, and followed each along the line through the minima, with closed shells kept unpolarised. Lower electronic states were searched for at both minima's structures, and not at the other points. The points take a looser SCF tolerance than the default, which moved a test's energy by under 0.2 meV. Where the carrier leaves its orbital on the defect, the difference of the two curves is extended as a straight line. Levels have Kumagai and Oba's correction (Phys. Rev. B 89, 195205), and count from that method's own band edges. The ions beyond the cell are added, as a second vibration that a point charge displaces, to the relaxation energies, Huang–Rhys factors, light, barriers and cross-sections. Cross-sections follow Alkauskas, Yan and Van de Walle (Phys. Rev. B 90, 075202), on each method's anharmonic curves. All take HSE06's electron–phonon coupling with the bands within 26 meV of the edge, uncorrected for the cell's charge, and a point charge's Sommerfeld factor at HSE06's harmonic mean mass. That analysis is by our own code. There is no spin–orbit coupling, dispersion term, vibrational entropy or narrowing of the gap by vibrations.", "lab_check": {"result": "This kind missed most of the marks that were set before it was compared with measurements. Only its levels passed. The figures are HSE06's, mostly for Si, Ge and GaN, and no gate oxide or silicon nitride was checked.", "levels": "Passed in HSE06 and DD-r²SCAN, and missed in the other two. 55 of 57 were found, and missed by 0.13 eV on average (10% of the gap), and by up to 0.67. DD-r²SCAN's missed by 0.13, HISS's by 0.18 and r²SCAN's by 0.28. Differences within a host missed by 0.14 eV, which is 90% of their mean size, though those over 0.2 eV had the right sign in 93% of pairs. The only three in oxides (Ga₂O₃ and ZnO) were all about 0.4 eV too shallow (34 to 71% of their depth). HSE06's gaps of GaN and AlN are 8% too narrow, and the other hybrids' 5 to 16% too wide. Oxides' gaps may be further off.", "relaxation_energies": "Missed. 20 were too large by 0.17 eV on average (53% of the measured mean), as an offset and not a factor, and the other hybrids' were larger still. In GaN about 0.07 eV of that comes from how the measured ones are defined. Changes within a host were good to 28%, and those over 0.1 eV had the right sign in 96% of pairs. Ten phonon energies were 37% too low, largely as they leave out the ions beyond the cell.", "light": "Missed. All 16 energies were too low, by 0.45 eV on average (17%; DD-r²SCAN's missed by 12% and HISS's by 11%) and by up to 1.3 in ZnO, though changes over 0.2 eV within a host all had the right sign. Ten widths in GaN were within 11% on average, but their order was unreliable.", "cross_sections": "Missed badly. 30 of 44 got a value. The 16 that release under three times their relaxation energy were off by a median factor of 10, and by up to 10⁵. The other 14 were off by a median factor of about 6,000, and by up to 10¹⁰ or more, nearly all too low, as were all 7 at attractive centres.", "barriers": "Missed. The cross-sections' own had a value for only 11, which missed by 0.02 eV on average, or as much as their size. Of the 16 classical barriers on the curves, 8 were under 0.1 eV, and the rest were 0.12 to 2.3 eV. So a high barrier or a small cross-section here doesn't show that the real capture is slow."}, "known_error": "A random sample, of 69 levels of 25 defects, was repeated in HSE06 in a cell about twice as large, at one k-point. In gaps over 2 eV the levels moved by 0.3% of the gap on average, the relaxation energies by 1.5% of their mean and the barriers by 5% of theirs. In narrower gaps those were 1.3%, 7% and 27%, the last mostly in a few cases. Cross-sections typically moved under twofold, but at worst by over 10⁵ (in Ge). By the later, fuller set of those repeats, about one in nine distances between the minima, and one in seven Huang–Rhys factors, moved by 10% or more. Searching 26 crossings in all coordinates changed their barriers by about 20% of their mean, and lowered 5 by over 0.1 eV. In a small cell, VASP's HSE06 repeated 172 sums of the two relaxation energies to 0.3% of their mean in the wider gaps, and to 0.5% in the narrower. In one more it ended in another electronic state, and was 55% higher. A barrier that rests on an extended curve is rough. Searching 61 defects again, with three times the random moves, found a lower state at 7 of their 183 stable charges (4%).", "definitions": "Q is the mass-weighted distance along the straight line from the higher charge's minimum (x = 0) to the lower's (x = 1). A charge's relaxation energy is its energy at the other's structure above its own minimum. Its phonon energy is from the cell's curvature along Q about that minimum, and its Huang–Rhys factor counts the phonons in its relaxation. A barrier on the curves is the least classical energy at which the two states meet, with the carrier at its band's edge. Tunnelling or a crossing off the line can make a real activation energy far lower, and a repulsive centre's field adds to it. Marcus's is (released − λ)²/4λ, for the mean relaxation energy λ, where the two are within twofold. A capture is inverted if it releases more than the final charge's relaxation energy. Light's energies are vertical ones, between the level and that band's edge. They're given where they lie in the gap and both charges keep the carrier on the defect, and don't show that it glows. A width is at half height, for a Gaussian. It takes one vibration along the line for all those in the cell, and so is narrower than they would give wherever soft and stiff ones both take part. A cross-section is for direct capture by many phonons alone, into one final structure, and is the coefficient over √(3kT/m), with the density-of-states mass. It leaves out capture through excited or hydrogen-like states, other vibrations, Auger capture and light, so a real one can be far larger. The carrier is taken to be in its band, though many oxides trap holes by themselves. A host's atom between the sites, with an empty site beside it, has sometimes just swung aside by about 1 Å, with its bonds whole. A small v is a vacancy.", "notes_with_values_in_HSE06_unless_they_name_another_method": ["In this host HSE06 traps a hole with no defect, about 0.18 eV from its band's edge. So a defect binds one only by as much as its level is deeper than that.", "Some of these results are doubtful; see the notes after them."], "band_gap_eV": {"HSE06": 5.29, "DD-r²SCAN": 6.01, "HISS": 6.14, "r²SCAN": 4.15}, "level_above_valence_band_eV": {"HSE06": 3.07, "DD-r²SCAN": 3.32, "HISS": 3.54, "r²SCAN": 2.19}, "distance_between_the_minima_u½Å": {"HSE06": 2.56, "DD-r²SCAN": 2.48, "HISS": 2.49, "r²SCAN": 2.51}, "longest_move_of_an_atom_Å": {"HSE06": 0.25, "DD-r²SCAN": 0.26, "HISS": 0.26, "r²SCAN": 0.25}, "part_of_each_relaxation_energy_from_ions_beyond_the_cell_eV": 0.27, "states": [{"charge": 6, "net_spin_μB": 0, "structure_in_HSE06": "One C lies between the sites, with 3 O at 1.27 Å and 3 Zr at 2.53 to 2.88 Å. A 3-fold site of O is empty, 2.43 Å from the C.", "relaxation_energy_eV": {"HSE06": 2.15, "DD-r²SCAN": 2.23, "HISS": 2.32, "r²SCAN": 1.99}, "phonon_energy_meV": {"HSE06": 49, "DD-r²SCAN": 51, "HISS": 52, "r²SCAN": 48}, "Huang_Rhys_factor": {"HSE06": 42.0, "DD-r²SCAN": 41.0, "HISS": 43.0, "r²SCAN": 39.0}}, {"charge": 5, "net_spin_μB": 1, "structure_in_HSE06": "One C lies between the sites, with 3 O at 1.35 to 1.36 Å and 3 Zr at 2.60 to 2.74 Å. A 3-fold site of O is empty, 2.48 Å from the C.", "relaxation_is_a_rough_one_from_an_extended_curve_in": "r²SCAN", "relaxation_energy_eV": {"HSE06": 1.43, "DD-r²SCAN": 1.58, "HISS": 1.69, "r²SCAN": 1.43}, "phonon_energy_meV": {"HSE06": 50, "DD-r²SCAN": 54, "HISS": 55, "r²SCAN": 50}, "Huang_Rhys_factor": {"HSE06": 26.0, "DD-r²SCAN": 28.0, "HISS": 29.0, "r²SCAN": 26.0}}], "electron_capture": {"reaction": "C_O(+6) + e⁻ → C_O(+5)", "centre": "attractive", "energy_released_eV": {"HSE06": 2.22, "DD-r²SCAN": 2.69, "HISS": 2.6, "r²SCAN": 1.97}, "barrier_rests_on_an_extended_curve_in": "HSE06, DD-r²SCAN, HISS and r²SCAN", "barrier_on_the_curves_eV": {"HSE06": "0.1 to 0.3, by where the extension begins", "DD-r²SCAN": "0.2 to 0.6, by where the extension begins", "HISS": "0.1 to 0.3, by where the extension begins", "r²SCAN": 0.08}, "Marcus's_barrier_eV": {"HSE06": 0.03, "DD-r²SCAN": 0.08, "HISS": 0.04, "r²SCAN": 0.01}, "emitted_light_eV": {"HSE06": 0.79, "DD-r²SCAN": 1.11, "HISS": 0.91}, "its_width_at_0_K_eV": {"HSE06": 0.43, "DD-r²SCAN": 0.45, "HISS": 0.47}, "absorbed_light_that_frees_the_carrier_eV": {"HSE06": 4.37, "DD-r²SCAN": 4.92, "HISS": 4.93, "r²SCAN": 3.96}, "doubts_on_the_cross_section": "An attractive centre often captures much faster through its hydrogen-like states. A value over 1.4e-14 cm² passes what s-wave scattering allows at 300 K, so it only shows that the capture is very fast.", "direct_multiphonon_cross_section_at_300_K_cm²": {"r²SCAN": 3.3e-13}, "in_HSE06": {"coupling_eV_per_u½Å": 0.037, "coupling_taken_at": "C_O(+5)", "Sommerfeld_factor_at_300_K": 58.0}}, "hole_capture": {"reaction": "C_O(+5) + h⁺ → C_O(+6)", "centre": "repulsive", "energy_released_eV": {"HSE06": 3.07, "DD-r²SCAN": 3.32, "HISS": 3.54, "r²SCAN": 2.19}, "barrier_on_the_curves_eV": {"r²SCAN": 0.01}, "Marcus's_barrier_eV": {"HSE06": 0.23, "DD-r²SCAN": 0.26, "HISS": 0.29, "r²SCAN": 0.03}, "emitted_light_eV": {"HSE06": 0.92, "DD-r²SCAN": 1.09, "HISS": 1.21, "r²SCAN": 0.19}, "its_width_at_0_K_eV": {"DD-r²SCAN": 0.8, "HISS": 0.83}, "absorbed_light_that_frees_the_carrier_eV": {"HSE06": 4.5, "DD-r²SCAN": 4.9, "HISS": 5.23}, "doubts_on_the_cross_section": "The coupling along the line is very weak, as it is where symmetry forbids it, so other vibrations, or a band just past the edge, may carry the capture. A point charge overstates the repulsion of so heavy or weakly screened a carrier.", "direct_multiphonon_cross_section_at_300_K_cm²": {"HSE06": "under 1e-24", "DD-r²SCAN": "under 1e-24", "HISS": "under 1e-24", "r²SCAN": "under 1e-24"}, "in_HSE06": {"coupling_eV_per_u½Å": 0.0029, "coupling_taken_at": "C_O(+6)", "Sommerfeld_factor_at_300_K": 2.6e-10}}, "agreement_between_methods": {"the_level_lies": {"in the gap's upper half": "HSE06, DD-r²SCAN, HISS and r²SCAN"}, "the_electron's_capture_is": {"inverted": "HSE06, DD-r²SCAN, HISS and r²SCAN"}, "the_hole's_capture_is": {"inverted": "HSE06, DD-r²SCAN, HISS and r²SCAN"}, "range_of_λ_among_the_hybrids_as_percent_of_its_mean": 12}, "atoms_in_HSE06": {"orbital_that_takes_the_carrier": "By Löwdin's projections at x = 0.5 and one k-point, which can make like atoms differ, it has 41% on C1 (mostly p), 9% on O3 (mostly p), 9% on O2 (mostly p), 9% on O1 (mostly p) and 7% on Zr3 (mostly d), and 2% on the half of the atoms that is furthest from the defect.", "bonds_and_near_distances_that_change_most_Å_from_+6_to_+5": ["Zr3–C1 2.874 → 2.605", "Zr6–O1 2.612 → 2.430", "Zr5–C1 2.879 → 2.738", "O3–Zr4 2.395 → 2.264", "Zr7–O3 2.504 → 2.409", "Zr5–O1 2.773 → 2.679"], "columns": "atom | place at x = 0, in Å from the defect's middle | move to x = 1, in Å | moments at x = 0 and 1, in μB | Bader charges likewise", "nearest_atoms": ["C1 | 0.05 -0.55 1.08 | 0.25 0.02 0.04 | 0.00 0.43 | 2.39 1.67", "O1 | 0.26 -1.22 0.04 | -0.06 -0.12 0.02 | 0.00 0.12 | -1.33 -1.29", "O2 | -0.31 0.68 1.05 | 0.04 0.03 0.01 | 0.00 0.11 | -1.33 -1.32", "O3 | 0.09 -1.12 2.22 | -0.04 -0.02 0.08 | 0.00 0.10 | -1.32 -1.29", "O4 | -2.01 0.94 -1.86 | -0.01 0.01 -0.01 | 0.00 0.00 | -1.40 -1.40", "Zr1 | -0.82 -0.23 -3.12 | 0.00 0.00 0.00 | 0.00 0.00 | 2.73 2.73", "Zr2 | -1.39 2.28 -0.34 | 0.01 -0.03 0.01 | 0.00 0.01 | 2.71 2.71", "Zr3 | 2.09 -0.54 -0.93 | -0.08 -0.01 0.10 | 0.00 0.06 | 2.68 2.67", "O5 | 0.92 -1.20 -2.48 | -0.02 0.01 0.00 | 0.00 0.00 | -1.35 -1.35", "Zr4 | -2.06 -0.10 2.41 | 0.09 -0.03 -0.07 | 0.00 0.01 | 2.68 2.71", "O6 | -2.38 -1.56 0.88 | -0.03 -0.02 -0.01 | 0.00 0.00 | -1.38 -1.38", "O7 | 0.46 2.96 -0.04 | 0.01 0.03 -0.02 | 0.00 0.00 | -1.34 -1.34", "O8 | 0.40 1.30 -3.66 | -0.01 0.01 0.00 | 0.00 0.00 | -1.34 -1.34", "Zr5 | 1.40 -2.96 1.87 | -0.02 0.04 0.01 | 0.00 0.01 | 2.72 2.72", "Zr6 | -1.37 -3.22 -0.41 | 0.03 0.04 0.02 | 0.00 0.02 | 2.72 2.73", "Zr7 | 0.85 -0.46 4.51 | -0.01 -0.01 -0.03 | 0.00 0.01 | 2.75 2.75"]}, "curves_in_HSE06": {"columns": "x | Q in u½Å | the cell's energy in eV above its own minimum, of C_O(+6) | of C_O(+5). Brackets mark a point that the curve leaves out, as one charge's electrons are changing their state there or before it, and a dash one that wasn't obtained.", "points": ["-1.22 | -3.12 | 2.593 | –", "-0.89 | -2.27 | 1.393 | –", "-0.57 | -1.47 | 0.594 | –", "-0.27 | -0.70 | 0.136 | (1.424)", "0.00 | 0.00 | 0.000 | 1.155", "0.25 | 0.64 | 0.118 | 0.812", "0.50 | 1.28 | 0.473 | 0.425", "0.75 | 1.92 | 1.065 | 0.118", "1.00 | 2.56 | 1.880 | 0.000", "1.28 | 3.26 | 3.010 | 0.161", "1.53 | 3.92 | 4.210 | 0.603", "1.81 | 4.62 | (5.577) | 1.391", "2.11 | 5.40 | (6.944) | 2.576"]}, "host_crystal": {"primitive_cell_Å": ["5.1534 0.0000 -0.0098", "0.0000 5.2249 0.0000", "-0.8617 0.0000 5.2606"], "supercell_matrix": [[-1, -2, -1], [1, -2, 1], [-2, 1, 1]], "nearest_image_Å": 12.5, "means_over_directions_in_r²SCAN": {"optical_permittivity": 4.86, "static_permittivity": 20.1, "mean_longitudinal_optical_phonon_meV": 87}, "masses_of_one_band_and_valley_in_HSE06": {"electron": {"density_of_states": 3.1, "harmonic_mean": 1.4}, "hole": {"density_of_states": 3.3, "harmonic_mean": 2.6}}}, "notes_on_the_results": {"notes_with_values_in_HSE06_unless_they_name_another_method": ["In C_O(+6), C has left its site.", "In C_O(+5), C has left its site.", "C_O(+5) is never the lowest charge (a negative U), by at least 0.56 eV: +6 and +4 are equal at 2.51 eV from the valence band's edge.", "When the lowest C_O(+6) was given an electron, it relaxed to a state 0.42 eV above the lowest C_O(+5).", "In HSE06, DD-r²SCAN, HISS and r²SCAN the charge correction of C_O(+6) is large or fits poorly, so the level is less sure."]}, "run_times": ["HSE06 relaxation and search for lower electronic states in our DFT code, 4 runs (144 atoms): 22 to 27 s each on one H100.", "HSE06 in our DFT code: both charges' relaxations, the points of both curves, and the searches for lower electronic states (144 atoms): 197 s on one H100.", "HSE06 relaxation of the perfect supercell, and band edges in the primitive cell, in our DFT code (144 atoms): 16 s on one H200.", "HSE06 electron–phonon couplings with the band edges in our DFT code (144 atoms): 124 s on one H100.", "DD-r²SCAN in our DFT code: both charges' relaxations, the points of both curves, and the searches for lower electronic states (144 atoms): 208 s on one H100.", "DD-r²SCAN relaxation of the perfect supercell, and band edges in the primitive cell, in our DFT code (144 atoms): 24 s on one H200.", "HISS in our DFT code: both charges' relaxations, the points of both curves, and the searches for lower electronic states (144 atoms): 244 s on one H100.", "HISS relaxation of the perfect supercell, and band edges in the primitive cell, in our DFT code (144 atoms): 33 s on one H200.", "r²SCAN in our DFT code: both charges' relaxations, the points of both curves, and the searches for lower electronic states (144 atoms): 738 s on 32 vCPUs (AMD EPYC 9755).", "r²SCAN relaxation of the perfect supercell, and band edges in the primitive cell, in our DFT code (144 atoms): 12 s on 32 vCPUs (AMD EPYC)."]}